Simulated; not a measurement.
{"formula": "IrPd2Pt3", "space_group": "C2/m", "property": "magnetic ground state among collinear orders", "method": {"name": "r²SCAN", "program": "dft", "known_error": "On metals with no moment on V to Ni or in an f shell in our tests, it told rightly whether a magnet has a net moment or is an antiferromagnet in 4 of 7, gave moments to 7 of 18 that have no magnetic order, and made weak magnets' moments several times too large. Its competing phases and elements may have used any of our builds. Put on one zero, their energies agreed within 0.13 meV per atom in nine of ten, but about one magnetic run in fifty ended in another state."}, "notes": ["The values leave out spin–orbit coupling."], "values": {"magnetic_order": "none", "kind_of_order_is_decided_in_this_method": true, "net_moment_μB_per_formula_unit": 0.0}, "structure": {"cell": {"a": 4.786, "b": 8.291, "c": 9.167, "beta": 99.99}, "sites": [["Ir", "4g", 0, 0.3338, 0], ["Pd", "2a", 0, 0, 0], ["Pd", "2d", 0, 0.5, 0.5], ["Pd", "4h", 0, 0.1655, 0.5], ["Pt", "4i", 0.2529, 0, 0.7519], ["Pt", "8j", 0.2498, 0.3322, 0.7526]], "relaxed_in": "r²SCAN", "starting_structure": "a calculated one from the Alexandria database"}, "ground_state": {"method": "r²SCAN", "program": "dft", "energy_above_hull_meV_per_atom": 51}, "notes_on_the_results": {"notes": ["No lower state came from starting with parallel or opposed spins."]}}